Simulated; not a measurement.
{"formula": "TlCaScBr6", "space_group": "P-31c", "property": "orbital make-up of the electronic states", "method": {"name": "r²SCAN+rVV10, with Löwdin's projections of the states", "program": "our DFT code", "known_error": "In our tests on 61 crystals, our DFT code and VASP agreed within 0.05 eV on a centre and 1 point on a share nine times in ten, but another choice of orbitals often changes a share by 10 to 60% of itself, and typically moves a centre by 0.1 eV, or by 0.3 for an early metal's d and 0.7 for a metal's p."}, "notes": ["Our DFT code projects the states on free atoms' orbitals, made orthogonal by Löwdin's method, and our own script averages over energy, so counts and shares are approximate.", "A shell's centre is the mean energy of the middle 80% of its filled states, over all its element's atoms, and its marks are the means around their 10% and 90% points. Its count includes its share of the bonds, so a formally empty shell has one too.", "Energies are from the valence-band top, and states are counted down to −17 eV. A shell may have gaps between its marks, so its centre is a mean and needn't be a level. Weight in a distant band can pull a mark far out, and the centre too.", "The shares of the highest filled and the lowest empty state are means over any states that are degenerate with them. Those within 0.3 eV can differ, since a flatter band nearby can outweigh that state.", "The rest of the states lies in shells that aren't named, such as most elements' outer s, or in no orbital, as between the atoms. Most metals' empty p shells aren't projected on, so their neighbours' counts and shares take in part of that weight.", "The empty d shell of Ca is projected on for the shares, and not for the counts.", "The d shells of Ca and Sc are wide enough to take in part of the neighbours' states, so their weight in the filled states can be too high.", "These states are calculated without spin–orbit coupling, which would split Br 4p and Tl 6p.", "The remaining notes are on the crystal's structure and ground state.", "The gap of a halide in r²SCAN+rVV10 is typically 25 to 35% too narrow, by our tests."], "values": {"filled_shells": {"Tl 6s": {"electrons_per_atom": 2.0, "centre_eV": -3.36, "lower_mark_eV": -4.6, "upper_mark_eV": -0.4}, "Tl 6p": {"electrons_per_atom": 0.8, "centre_eV": null, "lower_mark_eV": null, "upper_mark_eV": -1.5}, "Sc 3d": {"electrons_per_atom": 1.5, "centre_eV": null, "lower_mark_eV": null, "upper_mark_eV": -1.5}, "Br 4p": {"electrons_per_atom": 5.5, "centre_eV": -1.92, "lower_mark_eV": -3.0, "upper_mark_eV": -0.9}}, "shares_within_0.3_eV_of_the_valence_band_top_percent": {"Br 4p": 70, "Tl 6s": 26, "Sc 3d": 1, "Ca 3d": 1, "the rest": 2}, "shares_within_0.3_eV_of_the_conduction_band_bottom_percent": {"Sc 3d": 86, "Br 4p": 8, "Tl 6p": 3, "Ca 3d": 1, "the rest": 2}, "shares_of_the_highest_filled_state_percent": {"Br 4p": 72, "Tl 6s": 27, "the rest": 1}, "shares_of_the_lowest_empty_state_percent": {"Sc 3d": 84, "Tl 6p": 8, "Br 4p": 3, "Ca 3d": 1, "the rest": 3}}, "structure": {"cell": {"a": 7.213, "c": 13.596}, "sites": [["Tl", "2b", 0, 0, 0], ["Ca", "2c", "1/3", "2/3", 0.25], ["Sc", "2d", "2/3", "1/3", 0.25], ["Br", "12i", 0.0229, 0.3839, 0.6347]], "relaxed_in": "r²SCAN+rVV10", "starting_structure": "a calculated one from the Alexandria database"}, "ground_state": {"method": "r²SCAN+rVV10", "program": "our DFT code", "energy_above_hull_meV_per_atom": 29, "magnetic_order": "none"}, "notes_on_the_results": {"notes": ["Part of Tl 6p lies far down, among the s bands, which pull its lower mark down to −14.1 eV, and can pull its centre too, which comes out at −4.69 eV, so neither is given as a value.", "Part of Sc 3d lies far down, among the s bands, which pull its lower mark down to −9.0 eV, and can pull its centre too, which comes out at −2.52 eV, so neither is given as a value."]}, "run_times": {"this_property": ["Our DFT code, r²SCAN+rVV10 single point with density of states, 2 runs (18 atoms, 48 k-points, 324-point k-mesh for the density of states): 38 to 69 s each on 16 vCPUs (Intel Xeon).", "Of these, the runs added for the analysis of the shells (methods run: r²SCAN+rVV10) used 10 vCPU-minutes.", "Of these, the runs added for the analysis of the band edges (methods run: r²SCAN+rVV10) used 18 vCPU-minutes.", "A calculation may also rest on runs that weren't added for it."]}}